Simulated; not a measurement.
{"formula": "Pd2AuSe3", "space_group": "P-3m1", "property": "Mössbauer parameters", "of": {"nucleus": "197Au"}, "method": {"name": "r²SCAN", "program": "dft", "known_error": "Those of linear gold(I) were 11 to 38% too small, and those of square-planar gold(III) up to 1.9 mm/s off, most of all where the measured one is near zero."}, "notes": ["Spin–orbit coupling is left out, which can move the gradients at and beside Au. In our tests it moved some heavy elements' by next to nothing, and Bi's in Bi₂Se₃ by over half."], "structure": {"cell": {"a": 7.407, "c": 5.052}, "sites": [["Pd", "1a", 0, 0, 0], ["Pd", "3e", 0.5, 0, 0], ["Au", "2d", "1/3", "2/3", 0.3569], ["Se", "6i", 0.1756, 0.8244, 0.7467]], "relaxed_in": "r²SCAN", "starting_structure": "a calculated one from the Alexandria database"}, "values": {"sites": {"Au": {"isomer_shift_mm_per_s": null, "quadrupole_splitting_mm_per_s": -0.7, "Vzz_1e21_V_per_m2": -6.65, "asymmetry": 0, "Vzz_axis": "along c"}}}, "ground_state": {"method": "r²SCAN", "program": "dft", "energy_above_hull_meV_per_atom": 47, "magnetic_order": "none"}, "notes_on_the_results": {"notes": ["The parameters are for atoms at rest. Velocities are for the γ ray of 77.3 keV. The splitting has the sign of eQVzz, for the ground level's tabulated quadrupole moment Q of +547 mb (Stone, IAEA, INDC(NDS)-0833, 2021).", "At Au the isomer shift comes out as −0.36 mm/s.", "By Löwdin's projections in the DFT code, Au's d orbitals hold 9.73 electrons, and dxy + dx²−y² − (dxz + dyz)/2 − dz² is +0.03, with z along the axis of Vzz. These counts move charge from anions to cations, so they compare only between sites with like neighbours, and to about 0.03 electron. A positive imbalance makes Vzz more positive, but uneven p orbitals, which aren't counted, often outweigh it.", "The isomer shift is against a source in Pt, from the density at the nucleus by a straight line that is fitted to the measured shifts of 12 sites. It misses those by nearly a fifth of their range, so the shift isn't given as a value."]}, "run_times": {"this_property": ["r²SCAN single point with electric field gradients (12 atoms, 975 k-points): 74 s on 4 vCPUs (Intel Xeon).", "r²SCAN single point with electric field gradients on a coarser k-mesh as a check (12 atoms, 480 k-points): 34 s on 4 vCPUs (Intel Xeon).", "r²SCAN single point (12 atoms, 480 k-points): 34 s on 4 vCPUs (Intel Xeon).", "Together these used 9.5 vCPU-minutes."]}}